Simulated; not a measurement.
{"formula": "Sn3Te2S", "space_group": "C2/c", "property": "optical response and colour of a metal", "method": {"name": "r²SCAN+rVV10", "program": "dft", "known_error": "In our tests on 21 metals, its reflectance near 633 nm missed the measured one by 4 percentage points in the median, but by 19 to 28 in copper, TiN and AuAl₂, and in an earlier test by 38 in VN."}, "notes": ["The spectrum is that of independent particles, without local fields or spin–orbit coupling. The free electrons' damping isn't calculated, but taken as 0.1 eV. The transitions between bands are smeared by 0.1 eV, and their lifetimes, which would smooth peaks and dips, are left out.", "A reflectance is a flat surface's at normal incidence, and the colour is that of its mirror reflection in daylight. They and ε are means over polarisations. The film is free-standing and has that mean ε, and the sunlight is AM1.5G. The sphere is far smaller than the wavelength, and a value for a range is a mean over photon energy."], "caution": "The crystal's structure or ground state is in some doubt; see the notes after the results.", "values": {"unscreened_plasma_energy_of_free_electrons_eV": null, "polarisation_of_plasmon_and_onset": "none, as they are those of the mean ε", "lowest_plasmon_eV": null, "interband_onset_eV": null, "reflectance_percent": {"450 nm": 67, "550 nm": 67, "633 nm": 64, "650 nm": 64}, "permittivity_at_633_nm": {"ε1": 6.4, "ε2": 45}, "interband_ε2": {"0.5 eV": 7.7, "0.75 eV": 17, "1 eV": 26, "1.25 eV": 38, "1.5 eV": 45, "2 eV": 44, "3 eV": 19, "5 eV": 4.0}, "colour_CIELAB": {"L*": 85, "a*": -2, "b*": 0, "C*": 2}, "sunlight_absorbed_by_an_opaque_piece_percent": 37, "daylight_through_a_10_nm_film_percent": 9, "width_of_hyperbolic_range_eV": 0.0, "absorption_of_a_small_sphere_in_water_um2_per_um3": {"400 to 700 nm": 8.6, "700 to 1350 nm": 2.0}, "mean_interband_ε2_from_800_to_2500_nm": 28}, "structure": {"cell": {"a": 7.411, "b": 13.392, "c": 7.551, "beta": 110.42}, "sites": [["Sn", "4c", 0.25, 0.25, 0], ["Sn", "8f", 0.2234, 0.0779, 0.5134], ["Te", "4e", 0, 0.2643, 0.25], ["Te", "4e", 0, 0.5804, 0.25], ["S", "4e", 0, 0.8983, 0.25]], "relaxed_in": "r²SCAN+rVV10", "starting_structure": "a calculated one from the Alexandria database"}, "ground_state": {"method": "r²SCAN+rVV10", "program": "dft", "energy_above_hull_meV_per_atom": 68, "magnetic_order": "none"}, "notes_on_the_results": {"notes": ["In this method it is a semimetal, whose few free carriers depend on how the Fermi level is smeared. Their plasma energy comes out about 0.2 eV (0.2 perpendicular to the bc plane, 0.2 along b and 0.1 along c), which is too rough to count as a value, and the plasmon gets none either.", "Up to 8 eV, the mean ε₂ of the transitions between bands has local peaks of 46 at 1.8 eV and 4.4 at 6.6 eV. It is already over 1 at 0.3 eV, the lowest energy that is looked at, so no onset is given.", "At 633 nm, depending on the polarisation, the reflectance runs from 63 to 66%, a contrast of 3 points.", "The absorption of a small sphere of it in water has no strong, clear peak between 0.5 and 5 eV, but rises to 133 μm² per μm³ by 5 eV. The sphere's plasmon needs ε₁ near −3.5 and a small ε₂.", "From 2.04 eV to 2.19 eV, ε₁ is negative for one polarisation and positive for another. But to count as hyperbolic it has to be larger in size than ε₂ in both, and no such range is 0.05 eV wide. Within that stretch it comes nearest at 2.12 eV, where ε is −2.7 + 44i along b and 2.8 + 43i along c.", "The remaining notes are on the crystal's structure and ground state.", "The ground state's bands, in r²SCAN+rVV10, touch or overlap only slightly, and that functional can close a real gap."]}, "run_times": {"this_property": ["r²SCAN+rVV10 single point with independent-particle optics (12 atoms, 96 k-points, 48-point k-mesh for the optics, 175 bands, k·p interpolation between the k-points): 49 s on 16 vCPUs (AMD EPYC)."]}}